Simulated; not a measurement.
{"formula": "BiMnSe2I", "space_group": "C2/m", "property": "relaxed structure and formation energy", "method": {"name": "r²SCAN+rVV10", "program": "dft", "known_error": "On compounds with a large volume per atom in our tests, it missed measured formation enthalpies by 0.06 eV per atom and volumes by 1.7% on average. Its competing phases and elements may have used any of our builds. Put on one zero, their energies agreed within 0.13 meV per atom in nine of ten, but about one magnetic run in fifty ended in another state."}, "notes": ["A learned potential took the relaxation's first steps, and DFT finished it. No distortion of lower symmetry was looked for, except any that an order of spins or orbitals brings, so the crystal may be unstable against one.", "The values with spin–orbit coupling rest on a further run, with no atom moved and the spins started along c. All the others leave it out. In our tests on four compounds of Pb, formation energies lay 0.12 eV per atom below measured enthalpies on average without the coupling, and 0.03 below with it.", "The hull is built from a list of measured and predicted phases of these elements, in the same method. Most of those were relaxed by a learned potential and then loosely by DFT, which in a few left the potential's cell as it was.", "In our tests the cohesive energies of 22 transition metals missed by 0.4 eV per atom on average, and a compound carries its elements' errors in proportion.", "Without spin–orbit coupling, which lowers free atoms of Tl, Pb, Bi and Po, the cohesive energy is too high.", "A label such as Mn1 counts that element's sites, in the structure's order.", "Our list of phases has no other structure of this formula, so none was compared.", "Its gap is called direct or indirect in the zone of the magnetic cell, which is twice as large as the crystal's primitive cell and folds its bands.", "Without spin–orbit coupling, the gap in r²SCAN+rVV10 of a compound of Pb, Bi or Po can be far wider than the real one, as it is in PbTe and Bi₂Te₃.", "With spin–orbit coupling a gap in r²SCAN+rVV10 is usually too narrow, so it needn't be nearer the real one than the gap without.", "r²SCAN+rVV10 can choose the wrong magnetic order, or give one to a crystal that really has none."], "caution": "Some of these results are doubtful; see the notes after them.", "structure": {"cell": {"a": 13.342, "b": 4.101, "c": 10.008, "beta": 91.6}, "sites": [["Bi", "4i", 0.2887, 0, 0.1916], ["Mn", "2a", 0, 0, 0], ["Mn", "2c", 0, 0, 0.5], ["Se", "4i", 0.0702, 0, 0.756], ["Se", "4i", 0.3642, 0, 0.9423], ["I", "4i", 0.363, 0, 0.5702]], "relaxed_in": "r²SCAN+rVV10", "before_relaxation": {"source": "a calculated one from the Materials Project", "space_group": "C2/m", "cell": {"a": 13.537, "b": 4.134, "c": 10.158, "beta": 91.86}, "sites": [["Bi", "4i", 0.289, 0, 0.1891], ["Mn", "2a", 0, 0, 0], ["Mn", "2c", 0, 0, 0.5], ["Se", "4i", 0.0705, 0, 0.7567], ["Se", "4i", 0.3654, 0, 0.9421], ["I", "4i", 0.3654, 0, 0.5705]]}}, "values": {"formation_energy_eV_per_atom": -0.664, "energy_above_hull_meV_per_atom": 4, "cohesive_energy_eV_per_atom": 3.24, "band_gap_eV": 1.54, "gap_is_direct": false, "least_direct_gap_eV": 1.6, "density_g_per_cm3": 6.66, "volume_Å3_per_atom": 27.37, "magnetic_order": "antiferromagnetic", "kind_of_order_is_decided_in_this_method": true, "net_moment_μB_per_formula_unit": 0.0, "formation_energy_with_spin_orbit_eV_per_atom": -0.611, "band_gap_with_spin_orbit_eV": 1.03, "dimensions_of_bonding": 3, "is_polar": false, "nearest_neighbours_Å": {"Mn–Se": 2.64, "Bi–Se": 2.72, "Mn–I": 2.85}, "neighbours": {"Bi": "5 Se (1 at 2.72, 2 at 2.82 and 2 at 3.16 Å)", "Mn1": "6 Se (2 at 2.64 and 4 at 2.79 Å) [MnSe₆ octahedron, angles 85 to 95°]", "Mn2": "2 Se at 2.70 Å and 4 I at 2.85 Å [MnSe₂I₄ octahedron]", "Se1": "2 Mn at 2.64 and 2.70 Å and 2 Bi at 2.82 Å", "Se2": "3 Bi (1 at 2.72 and 2 at 3.16 Å) and 2 Mn at 2.79 Å", "I": "2 Mn at 2.85 Å (92° apart)"}, "lowest_mixture_of_other_formulas": [{"formula": "BiSeI", "space_group": "Pnma", "share_of_atoms": 0.6, "formation_energy_eV_per_atom": -0.492, "structure_is_from": "the Materials Project"}, {"formula": "MnSe", "space_group": "P6_3/mmc", "share_of_atoms": 0.4, "formation_energy_eV_per_atom": -0.93, "structure_is_from": "the Materials Project"}], "energy_above_that_mixture_meV_per_atom": 4}, "notes_on_the_results": {"notes": ["Through its 5 Se, Bi shares edges with 4 Bi and 3 Mn, and corners with 4 Mn. Through its 6 Se, Mn1 shares edges with 6 Bi and 2 Mn, and corners with 4 Bi and 2 Mn (Mn–Se–Mn 139°). Through its 2 Se and 4 I, Mn2 shares edges with 2 Mn, and corners with 4 Bi and 2 Mn (Mn–Se–Mn 139°).", "The strongest bonds, judged by their lengths, form a three-dimensional network, which would be layers without the Bi–Se bonds of 3.16 Å or more.", "The formation energy is relative to rhombohedral Bi, antiferromagnetic δ-Mn (lower in r²SCAN+rVV10 than its usual form), trigonal Se and solid I₂.", "The relaxed crystal is itself among the listed phases, one from the Materials Project, and the Materials Project or the COD lists a sample in its space group.", "Its band edges weren't searched for again with spin–orbit coupling, so its gap with that may be too wide."]}, "run_times": {"relaxation_and_ground_state": ["r²SCAN+rVV10 single point, 4 runs (10 atoms, spin-polarised): from 11 s (40 k-points, light settings) to 22 s (48 k-points, light settings) on 4 vCPUs (AMD EPYC), summing to 69 s.", "r²SCAN+rVV10 single point, 10 runs (spin-polarised, light settings): from 7 s (20 atoms, 20 k-points) to 24 s (40 atoms, 12 k-points) on 16 vCPUs (AMD EPYC), summing to 2.3 min.", "r²SCAN+rVV10 relaxation, 4 runs (spin-polarised): from 15 s (10 atoms, 144 k-points, 2 steps) to 50 s (10 atoms, 40 k-points, 7 steps) on 16 vCPUs, summing to 2.3 min.", "r²SCAN+rVV10 single point with band energies, 4 runs (20 atoms, spin-polarised): from 15 s (12 k-points, bands at 15 k-points) to 68 s (72 k-points, bands at 94 k-points) on 16 vCPUs (AMD EPYC), summing to 2.8 min.", "r²SCAN+rVV10+SOC single point with band energies (20 atoms, 12 k-points, bands at 15 k-points): 5.8 min on 16 vCPUs (AMD EPYC).", "Together these used 3.6 vCPU-hours."]}}